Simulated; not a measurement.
{"step": "Mo((CH3)3CN)* → Mo* + (CH3)3CN*", "face": "hexagonal MoSi₂(10-11)", "about": "Part of a network of reactions for the thermal atomic layer deposition of MoSi2 on itself. The slab was cut from the crystal at rev-vdW-DF2's lattice (a = 4.612, c = 6.600 Å), and is 6.8 Å thick, with its lowest 45% of atoms held and Si outermost. In rev-vdW-DF2 it had the lowest surface energy, by only 0.7%, of 24 endings of 6 low-index faces that aren't polar, each in its smallest cell, at chemical potentials midway between those of the film's equilibria with its two neighbouring solids. In rev-vdW-DF2's tests of this slab with Cl, CO and an adatom, a finer k-mesh than the energies' moved an energy of adsorption by up to 0.02 eV (1.5%), a wider cell (where the site was the same) by 0.02 eV (1.3%), and more held layers by 0.03 eV (2.0%), where the percentages are of those energies' mean size. The solid MoSi2 of a cycle's reactions is the usual form, against which this one's static energy is +0.028 eV an atom in rev-vdW-DF2. The film is taken to be this form of the crystal, though it may grow in another, or be amorphous.", "method": "Plane-wave PAW DFT in our DFT code. rev-vdW-DF2 made the structures and vibrations, from starts that learned potentials proposed, and r²SCAN+rVV10, optB88-vdW and RPBE are single points on those structures. optB88-vdW is close kin to rev-vdW-DF2, so their agreement shows little, and RPBE has no dispersion, so it binds large fragments too weakly. A star marks what is adsorbed. Each fragment is alone in its cell on a clean face, where a film that grows is crowded and rough. Energies are electronic, with no zero-point energy unless they say so. The slab is Mo18Si42, with its lowest 27 atoms held, in a cell of 1.07 nm² by 25 Å, with a dipole correction. Its k-mesh is 2×2 shifted for structures and 3×3 for energies, which are extrapolated from a Gaussian smearing of 0.2 eV. Each energy had a search for lower electronic states. rev-vdW-DF2's also tested for a magnet, and the other methods have spin only where it found one. Wavenumbers are with the slab held still, so by the reduced mass the stretch of a bond to one of its atoms is too low, by up to about half where that atom is much the lighter. Reactants and products are each at their lowest found, and apart, from runs that aren't among those timed here. Atoms count as bonded within 1.22 times the sum of their covalent radii plus 0.1 Å, and hollows of different stacking aren't told apart.", "search": "The learned potential PET-MAD began 36 scans and 80 guesses with the bonds half made, and refined the lowest, which it also tried at 24 other places. Another learned potential climbed from 32 copies of the lowest tops. DFT tried 3 of the lowest paths, and a lower one may exist. Moves between sites and conformers are taken to be faster than the step. One calculator jumped between all these structures, which is the likely cause of any warning on its trajectory's energy.", "known_errors": ["Against 15 barriers of small molecules on Ru, Rh, Ir and NiAl, derived from measurements (three are those of functionals that match molecular beams, one of them RPBE), the mean absolute error was 0.41 eV (46% of the mean size) in rev-vdW-DF2, 0.50 (55%) in r²SCAN+rVV10, 0.35 (39%) in optB88-vdW and 0.16 (18%) in RPBE. On average rev-vdW-DF2 put the 7 from the gas 0.56 eV (77%) too low, the 5 splittings on the surface 0.29 eV (31%) too low and the 3 recombinations 0.28 eV (22%) too high. In rev-vdW-DF2, 29 differences between them of over 0.2 eV (0.87 on average) were 58% off, and 86% had the right sign. So rev-vdW-DF2 missed our pass mark (0.2 eV and 25%, with differences under 50% off and 85% right in sign). RPBE met it. Trends between faces are barely tested. No measured case had a halogen, a precursor or a large ligand, or was on Mo or a silicide.", "In all 26 whole reactions that were checked against tabulated enthalpies (of metal halides, carbonyls and RuO₄), all four methods put the way from the gaseous precursor to the film too far uphill, by a mean 1.6 to 1.9 eV a molecule (47% to 57% of the mean size). Their spread doesn't show this error, and how it's shared among the steps is unknown.", "A random 162 steps were searched again on PET-MAD alone, about three times as hard and from another seed. In rev-vdW-DF2 its top was over 0.1 eV lower (about 14% of a typical barrier) in 24, and that much higher in 11. Only 10 of the lower ones were converged saddles that lead to the products, and those were at most 0.5 eV lower.", "As a test of the program alone, VASP made r²SCAN+rVV10 single points on the same structures for 1099 steps of smaller fragments without spin. Its barriers differed from our DFT code's by a mean 0.004 eV (0.6% of their mean size), and by at most 0.03."], "outcome": "The top is a saddle that was converged on DFT's forces, with a negative curvature along its mode. DFT relaxations from its two sides gave the structures before and after it. Those could stop at 0.05 eV/Å, so either may be a shelf and no true minimum.", "top_above_the_reactants_eV": {"rev-vdW-DF2": 1.15, "r²SCAN+rVV10": 1.22, "optB88-vdW": 1.1, "RPBE": 1.12, "range": "0.12 eV, 10% of their mean size (0.12 eV without RPBE)"}, "reaction_energy_eV": {"rev-vdW-DF2": 0.5, "r²SCAN+rVV10": 0.9, "optB88-vdW": 0.39, "RPBE": 0.65, "range": "0.51 eV, 84% of their mean size (0.51 eV without RPBE)", "signs": "agree"}, "rates": {"about": "By transition-state theory, at kT/h over the highest in free energy of the top and the two sides, with no tunnelling, diffusion or count of equivalent paths. Where two fragments meet, a constant is per site, and is to be multiplied by both coverages. The adsorbate's atoms vibrate harmonically on a rigid slab, with imaginary modes and those under 50 cm⁻¹ raised to that, which understates the entropy of what is loosely bound.", "°C": [200, 300, 400], "forward": {"rev-vdW-DF2_zero_point_change_to_the_top_eV": -0.01, "rev-vdW-DF2_prefactor_over_the_top_at_300_°C_per_s": "3.7e+12", "log10_rate_constant_per_s": {"rev-vdW-DF2": [0.4, 2.5, 4.0], "r²SCAN+rVV10": [-0.4, 1.9, 3.5], "optB88-vdW": [0.9, 3.0, 4.4], "RPBE": [0.8, 2.8, 4.3], "range": [1.3, 1.1, 0.9], "range_without_RPBE": [1.3, 1.1, 0.9]}}, "backward": {"rev-vdW-DF2_zero_point_change_to_the_top_eV": -0.02, "rev-vdW-DF2_prefactor_over_the_top_at_300_°C_per_s": "3.4e+12", "log10_rate_constant_per_s": {"rev-vdW-DF2": [5.9, 7.0, 7.9], "r²SCAN+rVV10": [9.3, 9.9, 10.3], "optB88-vdW": [5.2, 6.5, 7.4], "RPBE": [7.7, 8.6, 9.2], "range": [4.1, 3.4, 2.9], "range_without_RPBE": [4.1, 3.4, 2.9]}}}, "in_rev-vdW-DF2": {"apart": {"Mo((CH3)3CN)*": "Mo to 2 Mo and 4 Si; N to 2 Si", "Mo*": "Mo to 2 Mo and 4 Si", "(CH3)3CN*": "N to 1 Mo and 2 Si"}, "along_the_path": {"before": {"eV_against_the_top_on_the_structures_mesh": -0.43, "parting_Mo1–N15_Å": 2.28, "bonded": "Mo to 1 Mo and 5 Si; N to 2 Si"}, "top": {"eV_against_the_top_on_the_structures_mesh": 0.0, "parting_Mo1–N15_Å": 3.31, "bonded": "Mo to 1 Mo and 4 Si; N to 2 Si"}, "after": {"eV_against_the_top_on_the_structures_mesh": 0.0, "parting_Mo1–N15_Å": 3.36, "bonded": "Mo to 1 Mo and 4 Si; N to 2 Si"}}, "at_the_top": {"bonds_to_the_slab_Å": {"Mo1–Si(s)": [2.41, 2.44, 2.45, 2.48], "Mo1–Mo(s)": [2.81], "N15–Si(s)": [1.78, 1.8]}, "own_bonds_Å": {"C2–C6": 1.53, "C6–C7": 1.54, "C6–C11": 1.53, "C6–N15": 1.48}, "bader_charge_e": -1.34, "bader_charges_e": {"Mo1": 0.11, "C2": 0.01, "C6": 0.37, "C7": 0.0, "C11": 0.01, "N15": -1.79}, "work_function_eV": {"clean": 5.07, "with_it": 4.04}, "d_band_centre_of_the_bonded_atoms_when_clean_eV": -0.28, "largest_move_of_a_slab_atom_Å": 0.26, "wavenumbers_cm-1": "44 51 97 111 128 196 215 227 238 254 284 319 351 383 449 499 638 770 873 903 924 966 997 1017 1157 1187 1212 1307 1345 1367 1409 1415 1424 1435 1442 1450 2763 2927 2930 2949 2994 2997 3001 3009 3016", "structure_Å": "Mo1 0.00 0.00 0.83; C2 3.37 2.29 2.88; H3 4.25 2.75 2.41; H4 3.42 2.47 3.97; H5 3.42 1.21 2.70; C6 2.08 2.89 2.30; C7 0.85 2.24 2.96; H8 -0.08 2.62 2.50; H9 0.91 1.13 2.83; H10 0.80 2.42 4.05; C11 2.05 4.41 2.55; H12 2.11 4.62 3.63; H13 2.90 4.89 2.05; H14 1.13 4.85 2.16; N15 2.02 2.63 0.85; Mo(s) 0.20 1.27 -1.66; Si(s) 1.14 -1.14 -1.00; Si(s) -1.98 0.08 -0.53; Si(s) -0.85 -2.19 0.04; Si(s) 2.12 1.00 0.10; Si(s) 1.09 3.42 -0.46"}}, "doubts": ["Some of these results are doubtful; see the notes after them."], "notes_on_the_results": {"doubts": ["On a rigid slab the saddle has no imaginary mode, so its lowest one is left out of the rates."]}, "run_times": ["a search for a fragment's poses with the learned potential PET-MAD (75 atoms): 687 s on 16 vCPUs (AMD EPYC).", "a search for a step's saddles with the learned potential PET-MAD (75 atoms): 2,876 s on 16 vCPUs (AMD EPYC).", "rev-vdW-DF2 search for a saddle and its ends in our DFT code, with the learned potential PET-MAD choosing the steps, 2 runs (75 atoms): 589 to 1,180 s each on 16 vCPUs (AMD EPYC).", "rev-vdW-DF2 relaxation of a slab in our DFT code (60 atoms): 35 s on 16 vCPUs (Intel Xeon).", "rev-vdW-DF2 single point on a slab in our DFT code, with a search for lower electronic states, 3 runs (60 to 75 atoms): 21 to 343 s each on 16 vCPUs (AMD EPYC, Intel Xeon).", "r²SCAN+rVV10 single point on a slab in our DFT code, with a search for lower electronic states, 2 runs (60 to 75 atoms): 94 to 370 s each on 16 vCPUs (Intel Xeon).", "optB88-vdW single point on a slab in our DFT code, with a search for lower electronic states, 2 runs (60 to 75 atoms): 24 to 38 s each on 16 vCPUs (AMD EPYC, Intel Xeon).", "RPBE single point on a slab in our DFT code, with a search for lower electronic states, 2 runs (60 to 75 atoms): 25 to 33 s each on 16 vCPUs (AMD EPYC, Intel Xeon).", "searches for saddles and their ends with a learned potential, and not DFT (75 atoms): 36 s on one shared H100.", "rev-vdW-DF2 force constants of an adsorbate by finite differences in our DFT code, 3 runs (75 atoms): 404 to 916 s each on 16 vCPUs (AMD EPYC, Intel Xeon)."]}